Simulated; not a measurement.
{"formula": "Cs2MnNp2Se6", "space_group": "C2/m", "property": "Bader charges", "method": {"name": "r²SCAN+rVV10, with Bader's analysis of the density", "program": "our DFT code", "known_error": "In our tests on over 100 crystals, our DFT code's and VASP's mean charges of an element differed by 0.01 e in the median, and by about 0.3 e at most, in perchlorates, where our DFT code's match a calculation with all the electrons."}, "notes": ["A Bader charge is not an oxidation state: in a salt it's usually smaller, and in an alloy it also counts how the atoms share the space.", "Our own script averages the atoms' charges, and gives any maximum of the density on a bond between two like atoms of a non-metal or metalloid to those atoms.", "The values leave out spin–orbit coupling.", "The remaining notes are on the crystal's structure and ground state.", "A partly filled 5f shell has several states in r²SCAN, and a calculation can end in one that is up to 0.1 eV per atom above the lowest, with another gap and another ranking of the magnetic orders.", "The ground state's moments on neptunium are the spins alone, without the orbital moments that spin–orbit coupling brings. The real moments on neptunium, and their order, may be quite different, or they may vanish.", "r²SCAN puts the filled 5f levels of neptunium too high and the empty ones too low, so the real gap may be much wider than r²SCAN's.", "r²SCAN+rVV10 can choose the wrong magnetic order, or give one to a crystal that really has none."], "structure": {"cell": {"a": 7.095, "b": 12.212, "c": 8.802, "beta": 105.43}, "sites": [["Cs", "4g", 0, 0.1662, 0], ["Mn", "2c", 0, 0, 0.5], ["Np", "4h", 0, 0.333, 0.5], ["Se", "4i", 0.2684, 0, 0.3197], ["Se", "8j", 0.2253, 0.1635, 0.6813]], "relaxed_in": "r²SCAN+rVV10", "starting_structure": "a calculated one from the Alexandria database"}, "values": {"mean_charges_e": {"Cs": 0.8, "Mn": 1.2, "Np": 1.92, "Se": -1.11}, "mean_basin_volumes_Å3": {"Cs": 38.3, "Mn": 13.4, "Np": 20.2, "Se": 36.5}}, "ground_state": {"method": "r²SCAN+rVV10", "program": "our DFT code", "energy_above_hull_meV_per_atom": 47, "magnetic_order": "antiferromagnetic"}, "notes_on_the_results": {"notes": ["The basins leave out 5% of the cell, where the density is under 0.001 electrons per bohr³."]}, "run_times": {"this_property": ["Our DFT code, r²SCAN+rVV10 single point with Bader charges (22 atoms, 64 k-points, spin-polarised): 9.1 min on 16 vCPUs (Intel Xeon)."]}}